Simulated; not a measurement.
{"formula": "Cu2ZnZrS4", "space_group": "I-42m", "property": "effective masses", "method": {"name": "r²SCAN without spin–orbit coupling or phonons, as the bare bands' conductivity masses, averaged over each edge's carriers at 300 K", "program": "The DFT code and BoltzTraP2 26.3.1", "known_error": "In our tests against HSE06 with spin–orbit coupling, r²SCAN's mean masses were 8% off for the electrons of 12 semiconductors and 13% off for the holes of nine, which were mostly too light."}, "notes": ["A carrier's mass is the harmonic mean over directions.", "The distance to the next band is the least at one k-point, among the states within 0.1 eV of the edge.", "Spin–orbit coupling splits a degenerate valence top, and can make the holes' density-of-states mass lighter.", "Coordinates of k are in the reciprocal axes of the conventional cell.", "The remaining notes are on the crystal's structure and ground state.", "r²SCAN puts Cu's and Ag's filled d levels too high, so such a compound's gap is typically 0.6 to 1.1 eV too narrow, and can close."], "structure": {"cell": {"a": 5.475, "c": 10.6}, "sites": [["Cu", "4d", 0, 0.5, 0.25], ["Zn", "2a", 0, 0, 0], ["Zr", "2b", 0, 0, 0.5], ["S", "8i", 0.2421, 0.2421, 0.1317]], "relaxed_in": "r²SCAN", "starting_structure": "a calculated one from the Alexandria database"}, "values": {"electron_mass_mₑ": 1.1, "electron_masses_by_direction_mₑ": {"in the ab plane": 0.73, "along c": 21}, "electron_density_of_states_mass_mₑ": 2.0, "effective_density_of_conduction_states_at_300_K_per_cm3": 7.1e+19, "conduction_bottom_at": "zone-boundary point k = (0, 0, 1)", "distance_to_the_next_conduction_band_eV": 0.21, "hole_mass_mₑ": 2.9, "hole_masses_by_direction_mₑ": {"in the ab plane": 2.3, "along c": 5.2}, "hole_density_of_states_mass_mₑ": 7.8, "effective_density_of_valence_states_at_300_K_per_cm3": 5.4e+20, "valence_top_at": "zone-boundary point k = (0, 0, 1)", "distance_to_the_next_valence_band_eV": 0.0}, "ground_state": {"method": "r²SCAN", "program": "dft", "energy_above_hull_meV_per_atom": 68, "magnetic_order": "none"}, "notes_on_the_results": {"notes": ["Two bands meet at the valence top, to within 5 meV."]}, "run_times": {"this_property": ["r²SCAN single point with band energies, 2 runs (8 atoms, 75 k-points): 9 s (bands at 1 k-point) and 13 s (bands at 46 k-points) on 4 vCPUs (AMD EPYC).", "r²SCAN single point with band energies, 4 runs (8 atoms, 75 k-points): from 10 s (bands at 245 k-points) to 20 s (bands at 320 k-points) on 16 vCPUs (AMD EPYC), summing to 59 s.", "BoltzTraP2, band interpolation and Boltzmann transport (8 atoms, 5 bands, 510 irreducible k-points): 7 s on 4 vCPUs (AMD EPYC).", "Together these used 18 vCPU-minutes."]}}